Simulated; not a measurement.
{"material": "amorphous Si₅₈N₂₆H₁₀O₆ at 2.644 g/cm³", "family": "covalent amorphous films", "design": {"base": "Si", "second": "O", "second_percent": 6, "third": "N", "third_percent": 26, "fourth": "H", "fourth_percent": 10, "packing": 103}, "nominal_atomic_percent": {"H": 10.0, "N": 26.0, "O": 6.0, "Si": 58.0}, "method": "One cell of this glass, which learned potentials quenched from the melt and DFT then relaxed. One cell's values scatter about the glass's. Springs hindered gas molecules from forming while it was hot, and O from bonding to C or H. The density is an input. So fast a quench leaves far more dangling bonds than a real film has, and the composition may really crystallise or unmix. VASP then calculated the cells in r²SCAN+rVV10 at one k-point, without spin. A cell counts as relaxed if no force is over 0.15 eV/Å. A learned potential proposes how the ions follow a strain or a field, and directions in which it slides are pinned. That can leave one cell's modulus a fifth too high. The moduli are Voigt's averages, an upper bound. Neighbours are counted within 0.4 Å of the sum of their covalent radii but not across four-membered rings, and their means are over the atoms other than hydrogen. The mean bond length averages each kind of bond's median, and leaves out bonds to hydrogen. The formation energy is from the elements' crystals and molecules, whose runs had their own cutoff and k-meshes, with no correction. The electrons' responses are plain r²SCAN's. The spectrum is of independent electrons on a finer mesh, with the empty bands raised by HSE06's shift. The index is at 633 nm, from ε∞ in a finite field, with that spectrum's dispersion. A defect's absorption can pull a cell's index below √ε∞.", "check_against_measurements": {"summary": "Against measurements on deposited films, at their measured densities, this method's mean error, and its root-mean-square error in a change, were: Young's modulus 15% high and 31% (9 cases, and 4 with no value); index 31% high and 76% (10 cases, and 7 with no value); dielectric constant κ 4% low and 23% (13 cases, and 1 with no value). Over amorphous materials of all sorts, they were 1% high and 2% for 50 bond lengths, and 1% high and 13% for 53 coordination numbers. The index did no better than predicting no change. No formation energy or thermal conductivity was compared.", "properties": {"Young's modulus": {"bar": "missed, with an error in a change of 31%, against a bar of 22% and 143% for predicting no change", "least_change_taken_as_resolved": "37%"}, "dielectric constant κ": {"bar": "missed, with an error in a change of 23%, against a bar of 15% and 40% for predicting no change", "least_change_taken_as_resolved": "27%"}, "mean bond length": {"bar": "missed, with an error in a change of 2.7% among films, against a bar of 2% and 22% for predicting no change", "least_change_taken_as_resolved": "4%"}, "mean coordination number": {"bar": "missed, with an error in a change of 13% (15% among films), against a bar of 10% and 69% for predicting no change", "least_change_taken_as_resolved": "17%"}}, "failed": {"refractive index": "an error in a change of 76%, against a bar of 3.5% and 18% for predicting no change"}}, "atoms_in_the_cell": {"H": 11, "N": 29, "O": 7, "Si": 64}, "density_g_per_cm3": 2.644, "youngs_modulus_gpa": 144.462, "mean_coordination": 3.61, "mean_bond_length_angstrom": 1.983, "formation_energy_ev_per_atom": -0.594, "pressure_gpa": 4.222, "bulk_modulus_gpa": 107.433, "shear_modulus_gpa": 56.612, "hse06_gap_between_levels_at_gamma_ev": 0.554, "failures": ["It gave no response to a field. Its ε∞ was very uneven or far too large, as a level in the gap can make it, and is left out."], "structure_from_the_learned_potential": {"cubic_cell_side_angstrom": 11.348, "positions_angstrom": {"H": [[9.822, 3.435, 5.804], [8.64, 7.794, 1.0], [5.324, 8.45, 2.438], [9.291, 7.75, 10.326], [6.689, 9.095, 0.003], [1.301, 2.646, 3.418], [7.555, 2.958, 7.813], [4.004, 2.077, 5.781], [8.019, 5.919, 10.94], [6.759, 9.001, 6.691], [1.075, 9.778, 6.881]], "N": [[2.437, 10.194, 2.273], [4.094, 9.491, 11.317], [10.606, 3.073, 8.315], [11.07, 9.153, 9.058], [2.295, 8.226, 9.493], [9.823, 9.301, 6.558], [4.51, 0.478, 1.651], [3.281, 10.954, 9.095], [6.415, 10.24, 4.762], [1.439, 10.319, 11.076], [3.669, 11.126, 4.585], [11.01, 10.401, 2.091], [6.268, 0.347, 9.287], [0.495, 0.601, 9.09], [9.811, 2.858, 11.024], [2.102, 0.829, 6.818], [7.861, 11.328, 6.88], [8.32, 8.205, 4.21], [5.087, 9.429, 2.6], [10.552, 0.712, 6.683], [0.461, 7.303, 7.547], [0.816, 11.289, 4.446], [8.121, 9.597, 8.953], [9.044, 0.955, 9.127], [11.167, 8.614, 4.311], [4.957, 11.265, 6.931], [10.049, 10.343, 10.907], [5.463, 9.117, 8.883], [9.309, 10.728, 4.425]], "O": [[5.827, 3.899, 6.18], [7.305, 3.42, 4.017], [6.375, 1.507, 5.32], [9.634, 6.809, 5.975], [8.808, 4.941, 7.419], [7.574, 7.128, 7.947], [7.275, 6.078, 5.467]], "Si": [[8.122, 6.396, 0.995], [0.667, 1.042, 5.788], [1.899, 4.919, 9.069], [7.479, 2.679, 2.503], [3.235, 1.581, 2.145], [8.443, 2.105, 10.307], [9.442, 9.122, 9.876], [2.678, 4.575, 6.274], [5.458, 8.669, 10.593], [6.254, 0.773, 1.581], [9.366, 10.928, 6.147], [9.8, 2.986, 2.778], [3.223, 6.305, 0.989], [4.842, 6.485, 10.599], [4.938, 10.786, 8.574], [7.843, 9.836, 3.806], [4.908, 3.172, 10.723], [6.954, 8.656, 8.083], [1.873, 4.492, 1.618], [10.707, 2.0, 0.901], [4.883, 4.758, 7.185], [1.199, 7.584, 3.942], [4.133, 6.613, 3.129], [1.079, 9.764, 1.334], [7.798, 6.54, 3.948], [2.162, 0.878, 8.573], [4.803, 9.827, 4.267], [1.333, 7.542, 1.61], [2.931, 4.779, 3.778], [7.644, 10.334, 1.606], [9.444, 5.324, 2.628], [9.732, 8.242, 5.177], [10.905, 10.285, 3.788], [6.233, 6.179, 2.312], [10.282, 4.143, 7.016], [3.464, 8.007, 4.836], [10.039, 4.007, 9.762], [5.808, 4.002, 1.477], [8.261, 6.308, 6.711], [5.759, 4.771, 9.341], [3.848, 6.699, 6.7], [0.695, 5.654, 7.056], [6.419, 0.066, 5.993], [6.326, 1.37, 10.713], [7.81, 11.272, 8.603], [10.489, 1.364, 8.289], [9.763, 11.131, 1.075], [0.224, 2.982, 4.412], [2.797, 9.709, 10.222], [4.02, 10.195, 1.538], [1.695, 2.413, 0.598], [0.814, 5.337, 4.673], [5.981, 2.987, 4.857], [4.43, 3.192, 3.184], [0.699, 7.62, 9.26], [0.136, 5.69, 10.434], [0.138, 10.599, 10.048], [11.304, 8.934, 7.302], [11.323, 5.78, 1.389], [3.277, 6.864, 8.967], [2.315, 0.037, 3.535], [3.662, 0.674, 6.044], [7.837, 3.928, 8.92], [2.694, 2.833, 9.874]]}}, "structure_relaxed_by_dft": {"cubic_cell_side_angstrom": 11.348, "positions_angstrom": {"H": [[10.049, 3.34, 5.793], [8.556, 7.905, 1.031], [5.361, 8.426, 2.434], [9.31, 7.744, 10.362], [6.706, 9.069, 11.278], [1.2, 2.716, 3.317], [7.476, 3.109, 7.863], [4.019, 2.053, 5.713], [7.942, 6.049, 10.875], [6.781, 8.968, 6.653], [1.115, 9.788, 6.886]], "N": [[2.428, 10.168, 2.25], [4.104, 9.487, 11.301], [10.626, 3.097, 8.348], [11.081, 9.147, 9.058], [2.292, 8.235, 9.483], [9.863, 9.322, 6.545], [4.509, 0.445, 1.7], [3.286, 10.961, 9.09], [6.404, 10.238, 4.759], [1.437, 10.327, 11.068], [3.644, 11.056, 4.615], [11.001, 10.396, 2.071], [6.267, 0.29, 9.328], [0.496, 0.609, 9.078], [9.804, 2.875, 11.011], [2.101, 0.864, 6.811], [7.863, 11.299, 6.893], [8.321, 8.232, 4.193], [5.045, 9.374, 2.622], [10.555, 0.753, 6.675], [0.481, 7.289, 7.543], [0.816, 11.317, 4.427], [8.135, 9.574, 8.942], [9.04, 0.964, 9.114], [11.168, 8.647, 4.283], [4.975, 11.294, 6.942], [10.042, 10.376, 10.892], [5.469, 9.078, 8.837], [9.31, 10.754, 4.422]], "O": [[5.842, 3.874, 6.195], [7.296, 3.457, 4.01], [6.421, 1.489, 5.288], [9.671, 6.832, 5.924], [8.886, 4.891, 7.236], [7.655, 7.103, 7.931], [7.277, 6.106, 5.459]], "Si": [[8.023, 6.509, 0.94], [0.66, 1.1, 5.759], [1.892, 4.963, 9.184], [7.39, 2.681, 2.494], [3.233, 1.546, 2.183], [8.421, 2.123, 10.296], [9.441, 9.12, 9.899], [2.683, 4.403, 6.409], [5.461, 8.649, 10.564], [6.258, 0.728, 1.632], [9.382, 10.946, 6.147], [9.731, 3.034, 2.738], [3.211, 6.279, 1.031], [4.82, 6.476, 10.632], [4.943, 10.76, 8.569], [7.841, 9.872, 3.782], [4.913, 3.134, 10.695], [6.987, 8.619, 8.051], [1.879, 4.483, 1.722], [10.693, 2.021, 0.896], [4.886, 4.698, 7.225], [1.185, 7.624, 3.883], [4.133, 6.565, 3.164], [1.061, 9.745, 1.312], [7.794, 6.568, 3.949], [2.163, 0.903, 8.576], [4.8, 9.765, 4.299], [1.318, 7.527, 1.556], [2.952, 4.751, 3.938], [7.662, 10.283, 1.569], [9.332, 5.358, 2.537], [9.738, 8.275, 5.157], [10.898, 10.319, 3.773], [6.214, 6.155, 2.33], [10.378, 4.148, 7.01], [3.451, 7.958, 4.871], [10.041, 4.062, 9.768], [5.731, 3.987, 1.463], [8.319, 6.285, 6.676], [5.767, 4.8, 9.383], [3.789, 6.619, 6.708], [0.781, 5.639, 6.993], [6.434, 0.063, 5.995], [6.347, 1.316, 10.766], [7.818, 11.253, 8.621], [10.486, 1.394, 8.295], [9.751, 11.157, 1.073], [0.157, 3.051, 4.364], [2.793, 9.714, 10.215], [4.026, 10.163, 1.537], [1.688, 2.415, 0.659], [0.785, 5.403, 4.622], [5.999, 2.975, 4.87], [4.418, 3.168, 3.206], [0.7, 7.595, 9.257], [0.139, 5.719, 10.481], [0.134, 10.612, 10.038], [11.34, 8.931, 7.296], [11.305, 5.741, 1.465], [3.29, 6.868, 8.98], [2.32, 11.335, 3.535], [3.666, 0.659, 6.04], [7.841, 3.96, 9.041], [2.683, 2.852, 9.921]]}}, "run_times": ["melt and quenches on learned NEPs in LAMMPS, and an anneal on PET-MAD-S 1.6, 6 runs (107 to 112 atoms): 3,084 to 7,433 s each on 4 vCPUs (AMD EPYC, Intel Xeon).", "r²SCAN+rVV10 relaxation in VASP, 6 runs (107 to 112 atoms): 451 to 1,254 s each on 16 vCPUs (AMD EPYC, Intel Xeon).", "r²SCAN response to a field in VASP, 3 runs (107 to 111 atoms): 1,071 to 2,158 s each on 16 vCPUs (Intel Xeon).", "a step, with no result: 9,504 s on 16 vCPUs (AMD EPYC).", "r²SCAN+rVV10 force constants in VASP, 3 runs (107 to 111 atoms): 543 to 1,383 s each on 16 vCPUs (AMD EPYC).", "r²SCAN+rVV10 elastic constants in VASP, 6 runs (107 to 112 atoms): 907 to 1,703 s each on 16 vCPUs (AMD EPYC, Intel Xeon).", "HSE06 levels in VASP, 4 runs (107 to 111 atoms): 107 to 140 s each on 16 vCPUs (AMD EPYC, Intel Xeon).", "r²SCAN optical spectrum in VASP, 4 runs (107 to 111 atoms): 459 to 592 s each on 16 vCPUs (AMD EPYC).", "r²SCAN response to a field in VASP, with no result: 7,007 s on 16 vCPUs (AMD EPYC)."]}